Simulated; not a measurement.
{"formula": "Fr2VCl5F", "space_group": "I4mm", "property": "band gap", "method": {"name": "HSE06, without phonons or spin–orbit coupling, but for the values that name the coupling", "program": "dft", "known_error": "In our tests on 44 magnetic insulators of 3d metals, HSE06 missed the measured gap, mostly an edge of absorption, by 0.7 eV on average, and was usually too wide."}, "notes": ["Whether the gap is direct is judged in the zone of the magnetic cell, which is twice as large as the crystal's primitive cell and folds its bands.", "Excitations within a partly filled d shell can absorb light far below this gap.", "That is with the moments along c, and is only an estimate, since a magnet's band edges may be other states in the two methods.", "The remaining notes are on the crystal's structure and ground state.", "Nearly all the compounds of Fr from which the hull is built are copies of like elements' compounds, so a missing competing phase is likelier than usual.", "r²SCAN+U+rVV10 can choose the wrong magnetic order, or give one to a crystal that really has none.", "A U can give moments to a compound with one d electron that really has none, as it does the metal SrVO₃, and VO₂, whose ions really pair."], "caution": "The crystal's structure or ground state is in some doubt; see the notes after the results.", "structure": {"cell": {"a": 7.276, "c": 10.082}, "sites": [["Fr", "4b", 0, 0.5, 0], ["V", "2a", 0, 0, 0.2485], ["Cl", "2a", 0, 0, 0.4775], ["Cl", "8c", 0.2281, 0.2281, 0.2494], ["F", "2a", 0, 0, 0.0728]], "relaxed_in": "r²SCAN+U+rVV10 (U = 1 eV on V)", "starting_structure": "a guess, made by putting other elements into another crystal's structure, with its cell estimated from like compounds, by learned potentials and a fit to DFT's volumes"}, "values": {"band_gap_eV": 2.8, "gap_type": "direct", "least_direct_gap_eV": 2.8, "band_gap_with_spin_orbit_eV": 2.78, "sizes_of_the_largest_moments_within_atomic_spheres_μB": {"V": 0.76}}, "ground_state": {"method": "r²SCAN+U+rVV10", "program": "dft", "energy_above_hull_meV_per_atom": 1, "band_gap_eV": 1.35, "band_gap_with_spin_orbit_eV": 1.32, "magnetic_order": "antiferromagnetic", "kind_of_order_is_decided_in_this_method": false}, "notes_on_the_results": {"notes": ["The gap with spin–orbit coupling is HSE06's, less the 0.02 eV that the coupling takes from the gap in r²SCAN+U+rVV10 on this structure.", "The remaining notes are on the crystal's structure and ground state.", "The magnetic order is undecided, since the lowest states are too close to rank with confidence. The spins lie 7.2 Å or more apart and hardly couple, so they would be paramagnetic at all but the lowest temperatures.", "The gap depends on the order: in r²SCAN+U+rVV10 and on the same k-points, another state, with a net moment of 1.0 μB per formula unit, has a gap that is 0.06 eV narrower."]}, "run_times": {"this_property": ["HSE06 single point with band energies (18 atoms, 8 k-points, bands at 3 k-points, spin-polarised): 28 s on 32 vCPUs (AMD EPYC)."]}}